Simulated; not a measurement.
{"formula": "Au3In", "space_group": "Pmmn", "property": "band gap", "method": {"name": "HSE06, without phonons or spin–orbit coupling", "program": "dft", "known_error": "In our tests HSE06 closed several narrow gaps, of up to 0.3 eV, and an optical one of 0.75 eV. A zero can also be false where the real crystal has a lower symmetry."}, "caution": "The crystal's structure or ground state is in some doubt; see the notes after the results.", "structure": {"origin_choice": 2, "cell": {"a": 4.729, "b": 6.001, "c": 5.186}, "sites": [["Au", "2a", 0.25, 0.25, 0.1626], ["Au", "4e", 0.25, 0.0017, 0.6658], ["In", "2b", 0.25, 0.75, 0.1702]], "relaxed_in": "r²SCAN", "starting_structure": "a measured one from the Crystallography Open Database"}, "values": {"band_gap_eV": 0.0, "band_gap_with_spin_orbit_eV": null}, "ground_state": {"method": "r²SCAN", "program": "dft", "energy_above_hull_meV_per_atom": 1, "band_gap_eV": 0.0, "band_gap_with_spin_orbit_eV": 0.0, "magnetic_order": "none"}, "notes_on_the_results": {"notes": ["HSE06 with spin–orbit coupling wasn't run, since so plain a metal would have no gap with it either.", "The remaining notes are on the crystal's structure and ground state.", "Learned potentials relaxed some other structures of this formula and put them higher, and DFT didn't calculate them, so one may still be lower."]}, "run_times": {"this_property": ["HSE06 single point with band energies (8 atoms, 108 k-points, bands at 7 k-points): 2.4 min on 16 vCPUs (Intel Xeon)."]}}